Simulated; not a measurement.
{"formula": "LiSrN", "space_group": "P4_2/mmc", "property": "surface energy and band edges", "of": {"face": "(1 0 0)", "termination": "half a plane of Li2N, with Sr2N at 1.96 Å beneath it as cut"}, "method": {"name": "r²SCAN on a slab, with HSE06 for the band edges that are marked so", "program": "dft", "known_error": "In our tests on ten faces, ionisation energies were on average 0.4 eV off in HSE06 and 0.8 in r²SCAN, and up to 1.1 and 1.7 too low (MgO), and seven faces' affinities 0.3 and 0.4 eV off on average, and up to 0.9 and 1.2; the surface energy is untested."}, "notes": ["The band edges are the crystal's own, and leave out the face's states in the gap.", "The cut leaves half of one plane on each side, and a face that ends in a whole plane can have very different values.", "The cut breaks 7.2 Sr–N (2.63 Å) and 3.6 Li–N (1.96 Å) bonds per nm², for the two new faces together.", "The slab is bare and stoichiometric. A learned potential (PET-OMat) chose its cut and starting positions, from which r²SCAN relaxed it, with its middle held. A reconstruction may have been missed."], "caution": "Some of these results are doubtful; see the notes after them.", "structure": {"cell": {"a": 3.911, "c": 7.059}, "sites": [["Li", "2a", 0, 0, 0], ["Sr", "2f", 0.5, 0.5, 0.25], ["N", "2c", 0, 0.5, 0]], "relaxed_in": "r²SCAN", "starting_structure": "a calculated one from the Materials Project", "slab": {"atoms": 72, "thickness_A": 23.5, "surface_cell": {"a": 3.91, "b": 14.12, "gamma": 90.0}}}, "values": {"surface_energy_J_per_m2": 0.82, "ionisation_energy_eV": 2.73, "electron_affinity_eV": 2.11, "ionisation_energy_hse06_eV": 3.09, "electron_affinity_hse06_eV": 1.95, "gap_at_face_eV": 0.16, "empty_surface_states_below_conduction_bottom_eV": 0.47, "tensile_surface_stress_averaged_over_directions_N_per_m": 1.4, "outer_atoms_move_out_from_slab_middle_A": {"Li": {"least": -0.39, "greatest": 0.37}, "N": -0.49}}, "ground_state": {"method": "r²SCAN", "program": "dft", "energy_above_hull_meV_per_atom": 0, "magnetic_order": "none"}, "notes_on_the_results": {"notes": ["Those differ slightly, which adds to the error of any difference between the runs, and can by itself fail a check.", "Relaxing forms new Li–N bonds of 1.95 Å in place of severed ones.", "It moves N atoms by up to 1.5 Å, so the values are of a face that has rearranged, and may no longer end as it was cut.", "Another cut of this face gives 0.86 J/m².", "The remaining notes are on the crystal's structure and ground state.", "At its size, the gap in r²SCAN is typically 20 to 40% too narrow, by our tests, and can be under half the real one."]}, "run_times": {"this_property": ["The learned potential PET-OMat, first guess at the structure, which DFT may not use (6 atoms): 6 s on 4 vCPUs (AMD EPYC).", "The learned potential PET-OMat, screening and relaxations of candidate slabs, 3 runs (at most 128 atoms): from 54 s (1 face) to 9.3 min (12 faces) on 16 vCPUs (AMD EPYC), summing to 12 min.", "r²SCAN single point, 14 runs: from 16 s (12 atoms, 980 k-points) to 76 s (42 atoms, 98 k-points, cell with vacuum) on 16 vCPUs (AMD EPYC), summing to 8.8 min.", "r²SCAN single point, 7 runs: from 8 s (6 atoms, 288 k-points) to 33 s (6 atoms, 1,862 k-points) on 4 vCPUs (AMD EPYC), summing to 2.1 min.", "r²SCAN relaxation in a fixed cell, 9 runs (cell with vacuum): from 18 s (24 atoms, 18 k-points, 5 steps) to 91 s (72 atoms, 12 k-points, 7 steps) on 16 vCPUs (AMD EPYC), summing to 7.0 min.", "r²SCAN single point with band energies, 3 runs (16 k-points, bands at 21 k-points, cell with vacuum): from 58 s (72 atoms) to 1.9 min (84 atoms) on 16 vCPUs (AMD EPYC), summing to 4.5 min.", "r²SCAN single point with band energies, 2 runs (6 atoms, bands at 1 k-point): 6 s (128 k-points) and 6 s (216 k-points) on 4 vCPUs (AMD EPYC).", "HSE06 single point (6 atoms, 128 k-points): 6 s on 16 vCPUs (AMD EPYC).", "HSE06 single point, 3 runs (cell with vacuum): from 94 s (60 atoms, 5 k-points) to 2.3 min (48 atoms, 10 k-points) on 16 vCPUs (AMD EPYC), summing to 5.8 min.", "r²SCAN single point, 2 runs (98 k-points, cell with vacuum): 46 s (24 atoms) and 76 s (36 atoms) on 16 vCPUs (AMD EPYC).", "HSE06 single point (24 atoms, 18 k-points, cell with vacuum): 6.1 min on 16 vCPUs (AMD EPYC).", "Together these used 13 vCPU-hours.", "These runs were for 6 cuts of its faces together."]}}